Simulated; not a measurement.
{"formula": "SrMg2MnH8", "space_group": "P-3m1", "property": "refractive index and optical absorption", "method": {"name": "r²SCAN by independent particles, moved to HSE06's gap, without excitons, local fields, phonons or spin–orbit coupling", "program": "dft", "known_error": "We have no test on magnets, and in our tests on 54 other crystals with direct gaps over 1.2 eV, it missed the refractive index measured below the gap by 3% on average."}, "notes": ["The onsets share the error of HSE06's gap. In our tests on 44 magnetic insulators of 3d metals, HSE06 missed the measured gap, mostly an edge of absorption, by 0.7 eV on average, and was usually too wide.", "The remaining notes are on the crystal's structure and ground state.", "r²SCAN can choose the wrong magnetic order, or give one to a crystal that really has none."], "caution": "Some of these results are doubtful; see the notes after them.", "values": {"refractive_index_at_long_wavelengths": 1.97, "electronic_permittivity": 3.89, "refractive_index_at_589_nm": 2.05, "refractive_index_at_589_nm_by_polarisation": {"across c": 2.07, "along c": 1.99}, "birefringence_at_long_wavelengths": 0.051, "birefringence_at_589_nm": 0.084, "abbe_number": null, "onset_of_direct_absorption_at_1_per_μm_eV": 2.95, "onset_above_band_gap_eV": 0.49, "onset_of_direct_absorption_at_10_per_μm_eV": 2.98, "direct_absorption_at_589_nm_per_μm": 0, "efficiency_of_an_ideal_solar_cell_0.5_μm_thick_by_direct_absorption_percent": 3.6}, "structure": {"cell": {"a": 4.567, "c": 6.495}, "sites": [["Sr", "1a", 0, 0, 0], ["Mg", "2d", "1/3", "2/3", 0.3783], ["Mn", "1b", 0, 0, 0.5], ["H", "2d", "1/3", "2/3", 0.0855], ["H", "6i", 0.1677, 0.8323, 0.6406]], "relaxed_in": "r²SCAN", "starting_structure": "a calculated one, made by putting other elements into a structure from the Materials Project or the Crystallography Open Database and relaxing it with the learned potential PET-OMat"}, "ground_state": {"method": "r²SCAN", "program": "dft", "energy_above_hull_meV_per_atom": 0, "magnetic_order": "antiferromagnetic"}, "notes_on_the_results": {"notes": ["Every transition is moved up by 1.82 eV, which makes the least direct gap 2.95 eV, as in HSE06. The band gap in HSE06 is 2.46 eV, and without phonons nothing is absorbed between the two.", "The transition across r²SCAN's least direct gap is forbidden or nearly so: its Kane energy 2|p|²/m is under 0.01 eV. No transition at that point up to 3.0 eV higher has a mean Kane energy of 1 eV. But absorption is strong just above that gap, so the transition across the least direct gap doesn't describe the edge.", "Some polarisation reaches 1 per μm at 2.95 eV, and each has done so by 3.83 eV. But they don't all reach it at once until 4.28 eV. By axis, it is first reached at 2.95 eV across c and 3.82 eV along c.", "Up to 10 eV, the mean ε₂, smoothed by 0.1 eV, has peaks of 1.6 at 3.1 eV, 6.4 at 8.4 eV and 6.8 at 9.3 eV.", "The mean index rises by 0.0819 from 656 to 486 nm, for an Abbe number of 12.8, which doesn't count, since with phonons the crystal would absorb some of that light across its indirect gap.", "Sunlight (AM1.5G) offers 6.6 mA/cm² above the band gap of 2.46 eV, of which a film 500 nm thick on a mirror, with no reflection at its front, absorbs 1.8 by direct transitions. With only the radiative loss of a perfect absorber with that gap, a film's efficiency would be 3.6%. With so indirect a gap a real film also absorbs with a phonon's help, as silicon does, and could be far more efficient. That is as uncertain as the absorption near the edge.", "The shift exceeds the gap that it corrects, so the strength of the absorption near the edge is uncertain. Where that absorption is strong, the index is uncertain too, even at long wavelengths. In a magnet one shift for all transitions is crude, and those within an ion's own shell, which colour many such crystals, are missing.", "The remaining notes are on the crystal's structure and ground state.", "Without a U, the gap in r²SCAN of a compound with moments on an open d shell can be several times too narrow."]}, "run_times": {"this_property": ["HSE06 single point with band energies (24 atoms, 36 k-points, bands at 4 k-points, spin-polarised): 25 s on 16 vCPUs (AMD EPYC).", "r²SCAN single point with independent-particle optics (24 atoms, 192 k-points, 131 bands, k·p interpolation between the k-points, spin-polarised): 22 s on 16 vCPUs (AMD EPYC).", "r²SCAN single point with independent-particle optics (24 atoms, 192 k-points, 1 k-point for the optics, 50 empty bands, spin-polarised): 10 s on 16 vCPUs (AMD EPYC).", "Together these used 15 vCPU-minutes."]}}